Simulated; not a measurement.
{"formula": "Hf2MoZn", "space_group": "P4/mmm", "property": "electric field gradients and quadrupole couplings", "method": {"name": "r²SCAN", "program": "dft", "known_error": "In our tests on 74 crystals, 83 quadrupole couplings of various elements lay typically 10% from the measured ones, and within 25% four times in five, though small ones can be far off."}, "notes": ["The gradients are for atoms at rest. Vzz is the tensor's principal value of largest size. A coupling is the size of eQVzz/h, for the isotope's tabulated quadrupole moment Q (Stone, IAEA, INDC(NDS)-0833, 2021).", "Spin–orbit coupling is left out, which can move the gradients at and beside Hf. In our tests it moved some heavy elements' by next to nothing, and Bi's in Bi₂Se₃ by over half."], "caution": "Some of these results are doubtful; see the notes after them.", "values": {"sites": {"Hf": {"Vzz_1e21_V_per_m2": 14.1, "asymmetry": 0.15, "isotope": "177Hf", "quadrupole_coupling_size_MHz": 1147, "highest_NQR_line_MHz": 245}, "Mo": {"Vzz_1e21_V_per_m2": -8.23, "asymmetry": 0.0, "isotope": "95Mo", "quadrupole_coupling_size_MHz": 4.38, "highest_NQR_line_MHz": 1.31}, "Zn": {"Vzz_1e21_V_per_m2": -0.07, "asymmetry": 0.0, "Vzz_axis": "along c", "isotope": "67Zn", "quadrupole_coupling_size_MHz": 0.219, "highest_NQR_line_MHz": 0.066}}}, "structure": {"cell": {"a": 4.568, "c": 3.439}, "sites": [["Hf", "2e", 0, 0.5, 0.5], ["Mo", "1a", 0, 0, 0], ["Zn", "1c", 0.5, 0.5, 0]], "relaxed_in": "r²SCAN", "starting_structure": "a calculated one from the Alexandria database"}, "ground_state": {"method": "r²SCAN", "program": "dft", "energy_above_hull_meV_per_atom": 55, "magnetic_order": "none"}, "notes_on_the_results": {"notes": ["At Hf and Mo, a coarser mesh of k-points may change the gradient by up to a quarter, or by 0.04 × 10²¹ V/m² where it is small.", "The remaining notes are on the crystal's structure and ground state.", "Another structure of this formula, one from OQMD in space group P4/mmm too but with its atoms arranged differently, lies 49 meV per atom below the crystal."]}, "run_times": {"this_property": ["r²SCAN single point with electric field gradients (4 atoms, 14,112 k-points): 15 s on 16 vCPUs (AMD EPYC).", "r²SCAN single point with electric field gradients (4 atoms, 5,184 k-points): 39 s on 4 vCPUs (Intel Xeon).", "Together these used 6.6 vCPU-minutes."]}}